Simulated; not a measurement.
{"formula": "Rh3Al", "space_group": "I4/mmm", "property": "band gap", "method": {"name": "HSE06, without phonons or spin–orbit coupling", "program": "dft", "known_error": "In our tests HSE06 closed several narrow gaps, of up to 0.3 eV, and an optical one of 0.75 eV. A zero can also be false where the real crystal has a lower symmetry."}, "structure": {"cell": {"a": 3.832, "c": 7.443}, "sites": [["Rh", "2a", 0, 0, 0], ["Rh", "4d", 0, 0.5, 0.25], ["Al", "2b", 0, 0, 0.5]], "relaxed_in": "r²SCAN", "starting_structure": "a calculated one from the Open Quantum Materials Database"}, "values": {"band_gap_eV": 0.0}, "ground_state": {"method": "r²SCAN", "program": "dft", "energy_above_hull_meV_per_atom": 67, "band_gap_eV": 0.0, "magnetic_order": "none"}, "run_times": {"this_property": ["HSE06 single point with band energies (4 atoms, 245 k-points, bands at 13 k-points): 8 s on 16 vCPUs (AMD EPYC)."]}}